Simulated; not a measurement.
{"material": "amorphous AlN", "defect": "Mo in place of Al", "method": "These results are calculated by density functional theory, in the hybrid HSE06 unless a key names another functional. The film is modelled by 6 periodic cells, with no surface, which were chosen from 12 for a low energy and a wide gap. First the learned potential PET-MAD-S 1.6 quenched them from the melt at about 100 K/ps, with springs to keep hot anions from pairing. r²SCAN then aged each by keeping whichever of over 100 local disturbances lowered it, and r²SCAN+rVV10 relaxed it to zero stress. Plain r²SCAN then relaxed its atoms once more. Each site is a random Al atom of a cell. The film only relaxes about the defect, and isn't melted or annealed with it, so an impurity that was there during growth may be bonded otherwise. Our plane-wave PAW DFT code relaxed each charge at fixed volume and spin, first in r²SCAN (500 eV) from distorted starts and from the neighbouring charges' structures, and then in HSE06 (450 eV) from the best of those, at the k-point (¼, ¼, ¼), with Γ too for the band edges. Spin–orbit coupling and zero-point motion are left out. Charged cells have Kumagai and Oba's correction, and vertical levels that of Gake et al., both in our own code, with the film's dielectric constants from perturbation theory in r²SCAN, at Γ in one to three of its cells.", "known_error": "In our tests, mostly on vacancies, H and main-group guests in oxides and nitrides, a site's thermodynamic level in HSE06 moved by 0.05 eV in VASP at the same structures (root mean square), by 0.2 in a cell four times as large, and by 0.2 with 60% more starts, which moved a mean of six sites by 0.1. Most hardly moved, and a few by 1 eV or more. Those starts moved HSE06's vertical levels by 0.4 eV, and formation energies in both HSE06 and r²SCAN by 0.2, apart from two sites in Si₃N₄. Where we compared them, HSE06's gaps of such cells lay from about 1.5 eV under measured ones (SiO₂ and AlN) to about 1 over (Nb₂O₅), so whether a level near an edge is in a real film's gap isn't settled.", "check_against_measurements": "We found no measured level of an identified defect in an amorphous nitride. In HSE06, eleven vertical levels in amorphous oxides were 0.9 eV from measured absorption, photoemission and detrapping energies (root mean square), which misses our bar of 0.6, though an absorption also has the attraction that these leave out. The error in a change was 1.2 eV, against 2.1 for predicting none. HSE06's thermodynamic levels in two silicate glasses failed against redox potentials in melts: under 80% of pairs were in order, and changes were worse than predicting none. A melt compensates each charge and these cells don't, and the errors follow the defect's charge, by about 1 eV for each unit.", "definitions": "A level is the Fermi level at which two relaxed charges are equal in energy, whatever barrier lies between them. A vertical level keeps the atoms of its first charge, and has no attraction between electron and hole. Each method's edges are its own highest filled and lowest empty levels of the same cell with nothing added. They can be tail states, and they and the film's own traps can lie on the miscoordinated atoms that a fast quench leaves. U is the level at which a charge gains an electron less that at which it loses one. It is given only at sites where every carrier is on or beside the defect, and the spin on the Mo changes in both steps with no bond between anions made or broken, so its mean needn't be the difference of the mean levels. A carrier counts as spread if under about half of it lies in a sphere of 15 atoms' volume. So small a cell can't hold a shallow, hydrogen-like state. A state with no unpaired electron is spin-restricted. Each method has its own state of each charge, which is the lowest that it found, except that one with a spread carrier has to be 0.7 eV lower to count, and one with a carrier trapped elsewhere 0.5 eV. Charges that weren't tried can be lower, as the film itself can trap further carriers. A bond is any contact within 0.45 Å of the covalent radii's sum that no third atom bridges at over 80°. Formation energies have the Fermi level at the method's own valence edge, and exchange atoms with bcc Mo and fcc Al. They leave out what the glass itself gained, where undoing the defect shows a gain. If the Mo held all the change, its formal valence would be the charge plus 3. An atom's spin or share is that in its Voronoi cell.", "charges_tried": ["+3", "+2", "+1", "0", "−1"], "site": "2 of 6", "place_angstrom": [10.61, 9.78, 9.91], "bonds_of_the_Al_that_was_there_in_r2scan": "N at 1.87, N at 1.90, N at 1.91, N at 1.92 Å", "the_host_cells_atoms_by_number_of_bonds_in_r2scan": {"Al": {"4": 53, "5": 1}, "N": {"3": 3, "4": 47, "5": 4}}, "structure_before_relaxing_made_from_the_r2scan_host": {"lattice_angstrom": [[10.742, 0.172, 0.075], [0.171, 10.471, 0.019], [0.075, 0.019, 10.5]], "positions_angstrom": {"Al1": [9.69, 9.72, 7.01], "Al2": [7.96, 9.55, 8.85], "Al3": [1.44, 8.72, 1.85], "Al4": [10.16, 3.33, 4.6], "Al5": [1.28, 1.57, 2.38], "Al6": [2.78, 4.2, 3.59], "Al7": [6.83, 9.28, 5.99], "Al8": [10.4, 0.65, 5.07], "Al9": [3.72, 4.51, 6.25], "Al10": [6.94, 7.58, 0.32], "Al11": [4.84, 2.05, 5.24], "Al12": [8.0, 5.12, 9.97], "Al13": [9.15, 7.67, 5.15], "Al14": [3.3, 7.26, 6.69], "Al15": [6.4, 3.87, 7.47], "Al16": [8.23, 5.8, 2.76], "Al17": [6.17, 9.57, 2.76], "Al18": [10.28, 2.61, 10.4], "Al19": [5.05, 0.64, 0.09], "Al20": [1.23, 2.84, 7.43], "Al21": [0.98, 8.17, 5.29], "Al22": [10.29, 7.04, 7.98], "Al23": [7.89, 0.33, 0.85], "Al24": [9.66, 4.16, 7.92], "Al25": [7.35, 6.65, 7.87], "Al26": [6.03, 6.6, 5.17], "Al27": [0.75, 3.98, 2.06], "Al28": [9.0, 8.18, 1.91], "Al29": [2.38, 1.64, 5.2], "Al30": [8.74, 3.0, 1.98], "Al31": [2.7, 0.1, 10.37], "Al32": [7.98, 2.14, 9.49], "Al33": [5.94, 2.25, 2.35], "Al34": [1.61, 10.34, 7.5], "Al35": [5.25, 5.43, 2.08], "Al36": [3.67, 3.27, 0.72], "Al37": [10.5, 6.81, 0.25], "Al38": [5.08, 8.67, 8.66], "Al39": [6.81, 4.18, 4.36], "Al40": [0.39, 6.34, 3.15], "Al41": [6.09, 0.75, 7.74], "Al42": [3.8, 10.45, 2.84], "Al43": [4.26, 8.19, 0.99], "Al44": [1.86, 4.78, 9.13], "Al45": [0.87, 5.23, 5.67], "Al46": [8.82, 1.64, 6.78], "Al47": [7.56, 1.15, 4.05], "Al48": [3.49, 7.35, 3.75], "Al49": [4.03, 9.53, 5.79], "Al50": [2.53, 5.95, 1.22], "Al51": [3.65, 2.29, 8.17], "Al52": [4.74, 5.85, 9.6], "Al53": [2.29, 7.85, 9.4], "N54": [0.79, 4.61, 3.87], "N55": [3.53, 5.72, 2.81], "N56": [0.39, 3.41, 9.02], "N57": [9.34, 7.14, 3.39], "N58": [7.48, 7.48, 6.11], "N59": [5.32, 9.75, 7.14], "N60": [4.55, 7.74, 5.32], "N61": [1.57, 7.81, 3.53], "N62": [0.93, 6.51, 9.1], "N63": [2.83, 3.93, 7.79], "N64": [2.39, 3.09, 2.1], "N65": [3.68, 1.76, 9.99], "N66": [10.7, 3.88, 6.39], "N67": [8.13, 2.98, 7.82], "N68": [7.93, 10.48, 7.16], "N69": [1.64, 9.71, 9.27], "N70": [3.88, 7.24, 8.48], "N71": [10.51, 8.65, 0.97], "N72": [5.34, 3.69, 1.46], "N73": [2.52, 7.71, 0.72], "N74": [2.37, 1.4, 7.1], "N75": [3.26, 4.91, 10.36], "N76": [5.11, 0.66, 1.93], "N77": [10.51, 0.79, 7.04], "N78": [9.68, 8.77, 8.57], "N79": [5.3, 2.29, 7.2], "N80": [2.29, 8.91, 6.43], "N81": [6.5, 5.85, 3.45], "N82": [7.02, 9.94, 4.32], "N83": [5.84, 4.86, 5.97], "N84": [10.11, 9.33, 5.25], "N85": [6.37, 5.2, 8.84], "N86": [0.86, 1.57, 4.19], "N87": [4.47, 8.69, 2.73], "N88": [8.46, 3.47, 0.13], "N89": [6.22, 2.47, 4.19], "N90": [2.58, 5.88, 5.79], "N91": [8.96, 5.8, 8.41], "N92": [6.87, 8.1, 9.02], "N93": [9.37, 0.86, 10.11], "N94": [3.4, 3.2, 4.99], "N95": [10.62, 6.93, 6.13], "N96": [10.56, 2.64, 1.69], "N97": [3.75, 0.51, 4.64], "N98": [8.46, 6.46, 0.81], "N99": [8.97, 1.82, 4.99], "N100": [5.36, 6.72, 0.66], "N101": [0.66, 5.66, 1.41], "N102": [6.74, 0.72, 9.64], "N103": [7.73, 1.5, 2.19], "N104": [7.48, 9.09, 1.38], "N105": [2.2, 10.48, 1.74], "N106": [8.65, 4.13, 3.47], "N107": [4.48, 9.54, 10.19], "Mo108": [10.61, 9.78, 9.91]}}, "gap_in_hse06_ev": 3.49, "gap_in_r2scan_ev": 2.74, "levels": [{"charges": "+3/+2", "above_valence_edge_in_hse06_ev": 0.17, "below_conduction_edge_in_hse06_ev": 3.32, "above_valence_edge_in_r2scan_ev": -0.25}, {"charges": "+2/+1", "above_valence_edge_in_hse06_ev": 0.97, "below_conduction_edge_in_hse06_ev": 2.52, "above_valence_edge_in_r2scan_ev": 0.52}, {"charges": "+1/0", "above_valence_edge_in_hse06_ev": 1.83, "below_conduction_edge_in_hse06_ev": 1.66, "above_valence_edge_in_r2scan_ev": 1.19}, {"charges": "0/−1", "above_valence_edge_in_hse06_ev": 2.15, "below_conduction_edge_in_hse06_ev": 1.33, "above_valence_edge_in_r2scan_ev": 1.65}], "vertical_levels": [{"from_charge": "+3", "to_charge": "+2", "above_valence_edge_in_hse06_ev": 1.09, "below_conduction_edge_in_hse06_ev": 2.4}, {"from_charge": "+2", "to_charge": "+3", "above_valence_edge_in_hse06_ev": -0.69, "below_conduction_edge_in_hse06_ev": 4.18, "notes_on_hse06": ["Here it lies within the valence band."]}, {"from_charge": "+2", "to_charge": "+1", "above_valence_edge_in_hse06_ev": 1.78, "below_conduction_edge_in_hse06_ev": 1.7}, {"from_charge": "+1", "to_charge": "+2", "above_valence_edge_in_hse06_ev": 0.18, "below_conduction_edge_in_hse06_ev": 3.31}, {"from_charge": "0", "to_charge": "+1", "above_valence_edge_in_hse06_ev": 0.76, "below_conduction_edge_in_hse06_ev": 2.73}, {"from_charge": "0", "to_charge": "−1", "above_valence_edge_in_hse06_ev": 2.98, "below_conduction_edge_in_hse06_ev": 0.51}, {"from_charge": "−1", "to_charge": "0", "above_valence_edge_in_hse06_ev": 1.37, "below_conduction_edge_in_hse06_ev": 2.12}], "u_by_charge_in_hse06_ev": {"+2": 0.8, "+1": 0.86, "0": 0.33}, "states_in_hse06": [{"charge": "+3", "unpaired_electrons": 0, "lowest_of_the_charges_tried_at_fermi_levels": "below 0.17 eV", "formation_energy_in_r2scan_ev": 3.04, "correction_included_in_hse06_ev": 2.22, "bonds_of_the_added_Mo": "N at 1.79, N at 1.86, N at 1.87, N at 1.89 Å", "other_minima": [{"uncorrected_energy_over_this_in_hse06_ev": 0.16, "unpaired_electrons": 2, "carriers": "some trapped elsewhere in the film"}], "unpaired_electrons_tried_in_either_method": [0, 2], "starts": {"HSE06": 2, "r²SCAN": 14}, "largest_force_ev_per_angstrom": 0.008, "relaxed_positions_of_atoms_that_moved_over_0.15_angstrom": {"Al32": [7.57, 2.49, 9.53], "Al37": [10.46, 6.66, 0.23], "N93": [9.54, 0.74, 10.27]}}, {"charge": "+2", "unpaired_electrons": 1, "carriers": "on or beside the defect", "lowest_of_the_charges_tried_at_fermi_levels": "above 0.17 eV and below 0.97 eV", "formation_energy_in_r2scan_ev": 2.79, "correction_included_in_hse06_ev": 1.12, "bonds_of_the_added_Mo": "N at 1.86, N at 1.89, N at 1.96, N at 1.97 Å", "atoms_with_most_spin": [{"atom": "Mo108", "spin": 0.78}], "other_minima": [{"uncorrected_energy_over_this_in_hse06_ev": 0.67, "unpaired_electrons": 3, "carriers": "some trapped elsewhere in the film"}], "unpaired_electrons_tried_in_either_method": [1, 3], "starts": {"HSE06": 2, "r²SCAN": 16}, "largest_force_ev_per_angstrom": 0.011, "relaxed_positions_of_atoms_that_moved_over_0.15_angstrom": {"Al18": [10.27, 2.77, 10.41], "Al23": [7.74, 0.32, 0.88]}}, {"charge": "+1", "unpaired_electrons": 2, "carriers": "on or beside the defect", "lowest_of_the_charges_tried_at_fermi_levels": "above 0.97 eV and below 1.83 eV", "formation_energy_in_r2scan_ev": 3.3, "correction_included_in_hse06_ev": 0.37, "bonds_of_the_added_Mo": "N at 1.94, N at 1.98, N at 1.99, N at 2.04 Å", "atoms_with_most_spin": [{"atom": "Mo108", "spin": 1.52}], "other_minima": [{"uncorrected_energy_over_this_in_hse06_ev": 0.48, "unpaired_electrons": 0}], "unpaired_electrons_tried_in_either_method": [0, 2], "starts": {"HSE06": 2, "r²SCAN": 10}, "largest_force_ev_per_angstrom": 0.039}, {"charge": "0", "unpaired_electrons": 1, "carriers": "on or beside the defect", "lowest_of_the_charges_tried_at_fermi_levels": "above 1.83 eV and below 2.15 eV", "formation_energy_in_r2scan_ev": 4.49, "bonds_of_the_added_Mo": "N at 1.87, N at 2.01, N at 2.08, N at 2.11 Å", "atoms_with_most_spin": [{"atom": "Mo108", "spin": 1.1}, {"atom": "Al2", "spin": -0.12, "from_the_added_atom_angstrom": 2.6, "bonds": "N at 1.82, N at 1.90, N at 1.96, Al at 2.78 Å"}], "other_minima": [{"uncorrected_energy_over_this_in_hse06_ev": -0.04, "unpaired_electrons": 3, "carriers": "some trapped elsewhere in the film"}], "unpaired_electrons_tried_in_either_method": [1, 3], "starts": {"HSE06": 2, "r²SCAN": 10}, "largest_force_ev_per_angstrom": 0.028, "relaxed_positions_of_atoms_that_moved_over_0.15_angstrom": {"Al2": [8.13, 9.41, 8.88], "Al18": [10.28, 2.79, 10.44], "Al23": [7.72, 0.28, 0.78], "Al32": [7.91, 2.28, 9.57], "N78": [9.81, 8.67, 8.41], "N93": [9.38, 1.11, 10.18], "N102": [6.68, 0.87, 9.71], "Mo108": [10.43, 9.95, 9.97]}}, {"charge": "−1", "unpaired_electrons": 2, "carriers": "on or beside the defect", "lowest_of_the_charges_tried_at_fermi_levels": "above 2.15 eV", "formation_energy_in_r2scan_ev": 6.15, "correction_included_in_hse06_ev": 0.0, "bonds_of_the_added_Mo": "N at 1.91, N at 2.09, N at 2.10, N at 2.18, Al at 2.54 Å", "atoms_with_most_spin": [{"atom": "Mo108", "spin": 1.54}, {"atom": "N93", "spin": 0.1, "from_the_added_atom_angstrom": 1.9, "bonds": "Al at 1.87, Al at 1.90, Mo at 1.91, Al at 2.10 Å"}], "other_minima": [{"uncorrected_energy_over_this_in_hse06_ev": 0.3, "unpaired_electrons": 0}, {"uncorrected_energy_over_this_in_hse06_ev": 1.0, "unpaired_electrons": 4, "carriers": "some trapped elsewhere in the film"}], "unpaired_electrons_tried_in_either_method": [0, 2, 4], "starts": {"HSE06": 3, "r²SCAN": 13}, "largest_force_ev_per_angstrom": 0.013, "relaxed_positions_of_atoms_that_moved_over_0.15_angstrom": {"Al2": [8.11, 9.41, 8.92], "Al18": [10.28, 2.82, 10.41], "Al23": [7.83, 0.22, 0.7], "Al32": [7.9, 2.3, 9.58], "N78": [9.78, 8.67, 8.4], "N88": [8.46, 3.62, 0.19], "N93": [9.38, 1.21, 10.07], "N102": [6.66, 0.92, 9.7], "N104": [7.36, 9.04, 1.52], "Mo108": [10.36, 9.96, 9.95]}}]}